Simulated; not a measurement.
{"material": "Zn0.67Mg0.33O with Zr on 2.08% of the cation sites and compensating vacancies on 2.08% of the cation sites, stress-free", "wanted": "its permittivity, stiffness and piezoelectric constants", "series": ["Zn0.67Mg0.33O with 1 X on cation sites and 1 cation vacancy, in a cell of 48 formula units, stress-free: the element X changes", "Zn0.67Mg0.33O with n Zr on cation sites and n cation vacancies, in a cell of 48 formula units, stress-free: the number n changes"], "method": "Plane-wave PAW DFT in our DFT code, at 0 K, in a neutral periodic cell of 48 formula units, Zn30Mg16ZrO48, with a smooth cutoff centred at 570 eV (510 in HSE06). Structures were searched with the learned potential PET-MAD, and relaxed on the forces of r²SCAN+rVV10. The cations are in one fixed quasi-random arrangement. Vacancies and guest anions are on the lowest sites that a search of the stress-free phase found. The cell's a and c are relaxed, and it keeps its hexagonal shape. Values in r²SCAN, PBEsol, LDA and HSE06 are each relaxed again in that functional, on its own lattice. Gaps are between the last filled and the first empty level on four k-points that include Γ, after a search for lower electronic states. Optical permittivities and Born charges are by perturbation theory, on k-points that our DFT code refines. The ions' harmonic response, the stiffness and the Berry phases are by finite differences on a shifted 2×2×2 k-mesh, and in HSE06 on those four points.", "definitions": "Permittivities are relative and at fixed strain, stiffnesses are at fixed field, and piezoelectric constants are the proper ones. All are those of one domain, with no part from moving walls, hopping defects or a change of phase. Axis 3 is c, from a cation to the anion that it bonds along c, and the tensors are averaged about it. d33f = e33/C33 and e31f = e31 − e33·C13/C33 are a clamped film's, kt² = e33²/(e33² + ε₀·ε33·C33), and the sound speed is the longitudinal one at open circuit. The effective polar frequency is that at which one vibration with all the Born charges' strength would give the ions' part of the permittivity. The shifts are means along axis 3, for a field or a strain along it, and linearity is tested only there. Coordinations are Hoppe's effective ones.", "known_errors": ["Mean errors of r²SCAN+rVV10 against measurements at room temperature, with marks that were set beforehand: undoped wurtzites' stiffness, 5% on 15 values (mark 10%); undoped wurtzites' piezoelectric constants, 17% on 6 values (mark 20%); undoped wurtzites' static permittivity, 8% on 5 values (mark 15%); d33 in wurtzite alloys other than AlScN, 57% on 4 values (mark 30%), which misses; their gain in d33, 37% on 6 changes with doping (mark 50%); wurtzites' optical permittivity, 12% on 11 values (mark 10%) and 37% on 5 changes with doping (mark 50%), which misses.", "For ZnO and its alloys alone, the sizes were off by these amounts: static permittivity +12 to +18% (2 values); constants e +9 to +43% (3 values); constants d +71 to +122% (2 values); stiffness −19 to +14% (5 values); optical permittivity +13 to +20% (7 values).", "Most alloys' measured values are films' or resonators', and laboratories differ by up to about half, so that error may not all be the method's. Strained films, GaN's piezoelectric constants and hosts other than AlN, GaN and ZnO weren't checked against measurements.", "Against denser k-meshes, in three alloys, the semilocal permittivities, stiffnesses and e33 moved by 0.2% at most, and the shears' e by under 2%.", "In 8 polar cells VASP, along our DFT code's patterns of shifts, differed on average by 12.6% in the ions' part of ε33, 1.2% in e33 and 0.3% in C33.", "In 12 nitride alloys, the standard deviation between two or three quasi-random arrangements was 0 to 8% in e33, 1 to 12% in d33f and 0 to 5% in ε33."], "phases": {"wurtzite": {"static_permittivity_33": {"r²SCAN+rVV10": 9.9, "r²SCAN": 9.67, "PBEsol": 10.48, "LDA": 10.03, "HSE06": 9.2}, "static_permittivity_11": {"r²SCAN+rVV10": 7.37, "r²SCAN": 7.46, "PBEsol": 8.09, "LDA": 7.68, "HSE06": 7.18}, "optical_permittivity_33": {"r²SCAN+rVV10": 3.72, "r²SCAN": 3.69, "PBEsol": 4.17, "LDA": 4.08, "HSE06": 3.38}, "optical_permittivity_11": {"r²SCAN+rVV10": 3.64, "r²SCAN": 3.61, "PBEsol": 4.06, "LDA": 3.98, "HSE06": 3.32}, "e33_C_per_m2": {"r²SCAN+rVV10": 1.95, "r²SCAN": 1.74, "PBEsol": 1.74, "LDA": 1.86, "HSE06": 1.6}, "e31_C_per_m2": {"r²SCAN+rVV10": -0.6, "r²SCAN": -0.56, "PBEsol": -0.57, "LDA": -0.61, "HSE06": -0.51}, "e15_C_per_m2": {"r²SCAN+rVV10": -0.41, "r²SCAN": -0.4, "PBEsol": -0.4, "LDA": -0.43, "HSE06": -0.37}, "d33_pm_per_V": {"r²SCAN+rVV10": 36.6, "r²SCAN": 25.9, "PBEsol": 27.5, "LDA": 30.6, "HSE06": 20.0}, "d31_pm_per_V": {"r²SCAN+rVV10": -14.0, "r²SCAN": -10.1, "PBEsol": -10.9, "LDA": -12.1, "HSE06": -7.8}, "d15_pm_per_V": {"r²SCAN+rVV10": -9.6, "r²SCAN": -9.1, "PBEsol": -10.0, "LDA": -10.2, "HSE06": -7.8}, "d33f_pm_per_V": {"r²SCAN+rVV10": 14.55, "r²SCAN": 11.91, "PBEsol": 12.36, "LDA": 12.69, "HSE06": 10.33}, "e31f_C_per_m2": {"r²SCAN+rVV10": -2.13, "r²SCAN": -1.76, "PBEsol": -1.77, "LDA": -1.99, "HSE06": -1.49}, "thickness_coupling_kt2_percent": {"r²SCAN+rVV10": 24.4, "r²SCAN": 19.5, "PBEsol": 18.8, "LDA": 21.0, "HSE06": 16.9}, "C33_GPa": {"r²SCAN+rVV10": 134, "r²SCAN": 146, "PBEsol": 141, "LDA": 147, "HSE06": 155}, "C11_GPa": {"r²SCAN+rVV10": 197, "r²SCAN": 196, "PBEsol": 187, "LDA": 202, "HSE06": 198}, "C12_GPa": {"r²SCAN+rVV10": 121, "r²SCAN": 116, "PBEsol": 111, "LDA": 124, "HSE06": 111}, "C13_GPa": {"r²SCAN+rVV10": 105, "r²SCAN": 101, "PBEsol": 97, "LDA": 109, "HSE06": 95}, "C44_GPa": {"r²SCAN+rVV10": 43, "r²SCAN": 44, "PBEsol": 40, "LDA": 42, "HSE06": 47}, "sound_speed_along_c_km_per_s": {"r²SCAN+rVV10": 6.11, "r²SCAN": 6.23, "PBEsol": 6.07, "LDA": 6.17, "HSE06": 6.33}, "gap_eV": {"r²SCAN+rVV10": 1.87, "r²SCAN": 1.88, "PBEsol": 1.3, "LDA": 1.42, "HSE06": 3.04}, "lattice_constants_A": {"r²SCAN+rVV10": [3.267, 5.078], "r²SCAN": [3.272, 5.11], "PBEsol": [3.27, 5.11], "LDA": [3.231, 5.045], "HSE06": [3.279, 5.126]}, "what_explains_them_in_r²SCAN+rVV10": {"c_over_a": 1.554, "mean_u": 0.3987, "least_and_most_buckling_of_a_column_A": [0.03, 0.57], "volume_per_cation_site_A3": 23.47, "density_g_per_cm3": 4.732, "by_element": {"Zn": {"coordination": 4.0, "bond_A": 1.971, "bader_charge_e": 1.28, "born_charge_11_33_e": [2.01, 2.05], "shift_against_O_pm_per_MV_per_cm": 0.33, "shift_against_O_pm_per_percent_of_strain": 1.25}, "Mg": {"coordination": 4.0, "bond_A": 1.964, "bader_charge_e": 1.74, "born_charge_11_33_e": [1.89, 2.01], "shift_against_O_pm_per_MV_per_cm": 0.48, "shift_against_O_pm_per_percent_of_strain": 2.29}, "Zr": {"coordination": 4.7, "bond_A": 2.036, "bader_charge_e": 2.58, "born_charge_11_33_e": [4.03, 4.76], "shift_against_O_pm_per_MV_per_cm": 0.56, "shift_against_O_pm_per_percent_of_strain": 2.42}, "O": {"coordination": 3.9, "bond_A": 1.97, "bader_charge_e": -1.43, "born_charge_11_33_e": [-1.97, -2.05]}}, "vacancies'_and_guest_anions'_sites": [{"what": "cation vacancy", "bonded_sites": ["O", "O", "O", "O"], "nearest_dopant_A": 5.1}], "effective_polar_frequency_11_33_per_cm": [437, 354], "ions'_part_of_the_permittivity_33": {"linear": 6.19, "between fields of ±1 MV/cm": 6.19}, "with_the_ions_clamped": {"e33_C_per_m2": -0.41, "C33_GPa": 281}, "ions'_part_of_e33_C_per_m2": {"linear": 2.36, "between strains of ±0.5%": 2.36}}}}, "changes": {"from": "ZnO with Mg on 33.3% of the cation sites, stress-free", "the wurtzite phase's static permittivity along c": {"r²SCAN+rVV10": 1.68, "r²SCAN": 1.35, "PBEsol": 1.46, "LDA": 1.54, "HSE06": 1.14, "methods_agree_on_the_sign": "yes"}, "the wurtzite phase's e33, in C/m²": {"r²SCAN+rVV10": 0.5, "r²SCAN": 0.35, "PBEsol": 0.36, "LDA": 0.41, "HSE06": 0.29, "methods_agree_on_the_sign": "yes"}, "the wurtzite phase's d33 with its plane clamped, in pm/V": {"r²SCAN+rVV10": 7.2, "r²SCAN": 4.87, "PBEsol": 5.1, "LDA": 5.67, "HSE06": 3.68, "methods_agree_on_the_sign": "yes"}, "the wurtzite phase's thickness coupling kt², in %": {"r²SCAN+rVV10": 11.6, "r²SCAN": 7.8, "PBEsol": 7.6, "LDA": 9.1, "HSE06": 6.0, "methods_agree_on_the_sign": "yes"}, "the wurtzite phase's C33, in GPa": {"r²SCAN+rVV10": -63, "r²SCAN": -51, "PBEsol": -49, "LDA": -59, "HSE06": -43, "methods_agree_on_the_sign": "yes"}}, "r²SCAN+rVV10_structure_of_the_wurtzite_phase": {"cell_A": [[9.8, 0.0, 0.0], [0.0, 11.316, 0.0], [0.0, 0.0, 10.156]], "fractional_positions": {"Zn": "0.0003 0.9993 0.0004; 0.1702 0.2461 0.0004; 0.9999 0.1648 0.2502; 0.9986 0.0013 0.5010; 0.1653 0.2522 0.5036; 0.9998 0.1718 0.7524; 0.1721 0.4162 0.7525; 0.1684 0.9225 0.2598; 0.9999 0.4997 0.5165; 0.1683 0.9267 0.7441; 0.3352 0.1673 0.2551; 0.5021 0.4175 0.2530; 0.5020 0.2499 0.5044; 0.3356 0.5026 0.0060; 0.4921 0.7493 0.0003; 0.5005 0.9169 0.2514; 0.5028 0.7499 0.5032; 0.5003 0.9142 0.7531; 0.8306 0.2473 0.0006; 0.6648 0.1661 0.2533; 0.6674 0.9981 0.5054; 0.8337 0.2511 0.5031; 0.6664 0.1678 0.7528; 0.8337 0.4186 0.7516; 0.6632 0.4992 0.0027; 0.8283 0.9236 0.2549; 0.6698 0.5006 0.5025; 0.8343 0.7467 0.5168; 0.6719 0.6659 0.7519; 0.8360 0.9188 0.7500", "Mg": "0.1697 0.4104 0.2510; 0.0004 0.4958 0.9833; 0.1533 0.7459 0.9194; 0.1595 0.7482 0.5210; 0.3290 0.9971 0.0024; 0.4983 0.2505 0.0026; 0.3348 0.9995 0.5015; 0.3357 0.1666 0.7523; 0.5023 0.4165 0.7530; 0.3384 0.6695 0.2610; 0.3331 0.4974 0.5008; 0.3426 0.6620 0.7440; 0.6652 0.0004 0.9981; 0.8311 0.4111 0.2516; 0.8291 0.7524 0.9824; 0.6615 0.6684 0.2508", "Zr": "0.0020 0.6696 0.2217", "O": "0.9997 0.9970 0.1976; 0.1676 0.2464 0.1961; 0.0000 0.1675 0.4449; 0.1651 0.4180 0.4436; 0.9991 0.0061 0.6948; 0.1700 0.2481 0.6975; 0.9998 0.1674 0.9478; 0.1713 0.4145 0.9511; 0.0011 0.4927 0.1924; 0.1741 0.7542 0.2115; 0.9988 0.6654 0.4312; 0.1663 0.9141 0.4546; 0.0035 0.4911 0.7057; 0.1789 0.7560 0.7155; 0.0005 0.6672 0.0055; 0.1640 0.9178 0.9424; 0.3332 0.0010 0.1975; 0.4998 0.2517 0.1961; 0.3337 0.1670 0.4494; 0.5019 0.4167 0.4476; 0.3391 0.0033 0.6938; 0.5002 0.2514 0.6992; 0.3359 0.1633 0.9458; 0.4984 0.4158 0.9469; 0.3322 0.5033 0.2036; 0.4983 0.7506 0.1968; 0.3295 0.6670 0.4561; 0.5008 0.9165 0.4457; 0.3382 0.4965 0.6928; 0.5052 0.7494 0.6962; 0.3302 0.6640 0.9395; 0.4977 0.9166 0.9485; 0.6643 0.0013 0.1924; 0.8326 0.2470 0.1965; 0.6676 0.1653 0.4474; 0.8361 0.4176 0.4442; 0.6657 0.0016 0.6992; 0.8315 0.2504 0.6967; 0.6632 0.1668 0.9479; 0.8298 0.4151 0.9496; 0.6699 0.5018 0.1989; 0.8250 0.7553 0.1907; 0.6694 0.6670 0.4435; 0.8336 0.9134 0.4474; 0.6663 0.4996 0.6966; 0.8309 0.7545 0.7055; 0.6620 0.6657 0.9499; 0.8322 0.9198 0.9467"}}, "run_times": ["one phase's search with PET-MAD, and its r²SCAN+rVV10 relaxations in our DFT code, 2 runs (95 atoms): 292 to 594 s each on 8 vCPUs (AMD EPYC, Intel Xeon).", "r²SCAN+rVV10 relaxations and responses to fields and strains, for 1 phase, in our DFT code (95 atoms): 3,896 s on 16 vCPUs (AMD EPYC).", "the phases relaxed again in r²SCAN, in our DFT code, with steps from PET-MAD (95 atoms): 60 s on 8 vCPUs (Intel Xeon).", "r²SCAN relaxations and responses to fields and strains, for 1 phase, in our DFT code (95 atoms): 2,050 s on 16 vCPUs (AMD EPYC).", "the phases relaxed again in PBEsol, in our DFT code, with steps from PET-MAD (95 atoms): 100 s on 8 vCPUs (Intel Xeon).", "PBEsol relaxations and responses to fields and strains, for 1 phase, in our DFT code (95 atoms): 3,042 s on 16 vCPUs (Intel Xeon).", "the phases relaxed again in LDA, in our DFT code, with steps from PET-MAD (95 atoms): 58 s on 8 vCPUs (Intel Xeon).", "LDA relaxations and responses to fields and strains, for 1 phase, in our DFT code (95 atoms): 6,866 s on 16 vCPUs (Intel Xeon).", "HSE06 relaxations and responses to fields and strains, for 1 phase, in our DFT code (95 atoms): 8,710 s on 16 vCPUs (Intel Xeon)."]}